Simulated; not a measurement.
{"formula": "LiDyO2", "space_group": "P2_1/c", "property": "dielectric response", "method": {"name": "r²SCAN perturbation theory, at 0 K", "program": "our DFT code", "known_error": "In our tests against measurements, in r²SCAN, electronic permittivities of main-group and closed-shell compounds were typically 4% too high (65 crystals), and static ones under 20 were 4% off (85, mostly measured at room temperature); in oxides with 4f in the core, three electronic ones were within 7% and four static ones under 30 were 1 to 22% off."}, "notes": ["The indices and the reflectance, at normal incidence, hold well below the gap and above the vibrations, and the polarisability is by Clausius and Mossotti's relation. A single permittivity is a mean over directions, and the single index and the reflectance follow from the mean electronic permittivity. The principal indices are listed lowest first, and the birefringence is their spread.", "Tensors have x along a and y in the plane of a and b, and a Born tensor is that of the atom at its site's listed position, with a row for each direction of the field. An element's sites are numbered in the structure's order.", "The listed frequencies are harmonic, at Γ and transverse, with each degenerate set given once. Stability away from Γ wasn't calculated.", "The remaining notes are on the crystal's structure and ground state.", "A real form can lie above another if it is made at high pressure or temperature. DFT can also misrank two forms, as r²SCAN puts rutile above anatase, and hcp Co above bcc.", "Dy is calculated as trivalent, with its 4f electrons held in the core, so their moment and levels are left out. Its PAW file is pslibrary's, regenerated with an added f projector that was set by agreement with VASP.", "The gap in r²SCAN is usually too narrow, but the 4f levels that are left out, above all Pr's and Tb's, can really lie inside a wide gap, and make the real one narrower still."], "caution": "The crystal's structure or ground state is in some doubt; see the notes after the results.", "values": {"static_permittivity": 12.0, "electronic_permittivity": 3.49, "ionic_permittivity": 8.48, "refractive_index": 1.87, "principal_refractive_indices": [1.856, 1.864, 1.888], "birefringence": 0.032, "reflectance_below_the_gap": 0.092, "electronic_polarisability_Å3_per_formula_unit": 5.61, "static_permittivity_tensor": [[13.6, 0, -2.2], [0, 10.4, 0], [-2.2, 0, 11.9]], "electronic_permittivity_tensor": [[3.52, 0, -0.05], [0, 3.44, 0], [-0.05, 0, 3.51]], "born_charges_e": [{"site": "Li", "mean": 1.0, "tensor": [[1.0, -0.02, 0.04], [-0.01, 1.02, 0.08], [0.04, 0.07, 0.98]]}, {"site": "Dy", "mean": 3.64, "tensor": [[3.63, -0.05, 0.06], [0.02, 3.61, 0.18], [0.04, -0.12, 3.68]]}, {"site": "O1", "mean": -2.29, "tensor": [[-2.27, -0.34, -0.08], [-0.34, -2.24, -0.72], [-0.07, -0.64, -2.35]]}, {"site": "O2", "mean": -2.35, "tensor": [[-2.35, -0.4, -0.02], [-0.39, -2.39, -0.72], [-0.01, -0.83, -2.31]]}], "infrared_active_frequencies_cm-1": [95, 125, 177, 210, 225, 253, 281, 300, 303, 339, 357, 392, 393, 430, 441, 453, 460, 498, 572, 589, 631], "permittivity_that_each_adds": [0.08, 0.56, 0.06, 0.37, 0.06, 0.0, 2.49, 1.24, 1.68, 0.02, 0.0, 0.27, 0.12, 0.32, 0.14, 0.24, 0.25, 0.34, 0.14, 0.04, 0.04], "other_optical_frequencies_cm-1": [96, 108, 113, 144, 157, 160, 206, 215, 263, 271, 284, 339, 378, 391, 398, 425, 450, 466, 469, 480, 519, 574, 586, 640], "highest_polar_longitudinal_frequency_cm-1": 709}, "structure": {"cell": {"a": 6.207, "b": 6.085, "c": 6.314, "beta": 119.75}, "sites": [["Li", "4e", 0.2018, 0.1594, 0.4251], ["Dy", "4e", 0.2696, 0.6321, 0.526], ["O", "4e", 0.0491, 0.6068, 0.7365], ["O", "4e", 0.4834, 0.1784, 0.1436]], "relaxed_in": "r²SCAN", "starting_structure": "a calculated one from the Materials Project"}, "ground_state": {"method": "r²SCAN", "program": "our DFT code", "energy_above_hull_meV_per_atom": 13, "magnetic_order_without_4f_moments": "none"}, "notes_on_the_results": {"notes": ["Of the 8.48 that the ions add to the mean permittivity, 2.49 comes from the vibration at 281 cm⁻¹ (kinetic energy 80% O and 16% Dy), 1.68 from that at 303 cm⁻¹ (76% O and 16% Dy) and 1.24 from that at 300 cm⁻¹ (76% O and 18% Dy). The lowest vibration that adds 0.1 or more is at 125 cm⁻¹ (69% Dy and 25% Li), and adds 0.56. The polar vibrations' mean frequency, weighted by what each adds and taken over inverse squares, is 264 cm⁻¹. That leaves out those under 125 cm⁻¹, which together add only 0.08.", "The lowest optical vibration's kinetic energy is 88% Dy, and the highest one's 85% O and 14% Li.", "The structure's symmetry forbids piezoelectricity.", "The remaining notes are on the crystal's structure and ground state.", "The crystal lies 13 meV per atom above another structure of this formula, one from the Materials Project in space group Pnma."]}, "run_times": {"this_property": ["Our DFT code, r²SCAN DFPT Γ-point phonons, permittivity and Born charges with their ground state (16 atoms, 48 k-points, 96-point k-mesh for the field's response in a reduced basis, 384-point k-mesh for the sum of the electric susceptibility): 6.0 min on 16 vCPUs (Intel Xeon)."]}}